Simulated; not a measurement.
{"formula": "RbK2UBr6", "space_group": "R3", "property": "magnetic ordering temperature, exchange couplings and magnons", "method": {"name": "r²SCAN+U (U = 1 eV on uranium) fit to collinear orders' energies, with a classical Monte Carlo", "program": "The DFT code and UppASD 6.0.2", "known_error": "Our tests had too few crystals with such spins to give its error."}, "notes": ["These values belong to the calculated collinear order, which may well not be the real one, and another order would have others.", "The couplings are from the energies of collinear orders, with the relaxed crystal held. 10 runs were made, in cells of up to 40 atoms. The k-meshes have 8 to 18 points.", "The remaining notes are on the crystal's structure and ground state.", "The ground state's moments on uranium are the spins alone, without the orbital moments that spin–orbit coupling brings. The real moments on uranium, and their order, may be quite different, or they may vanish.", "In our tests on UO₂, CeO₂ and CeF₃, the gap in r²SCAN+U was about 1 to 3 eV too narrow (against the measured gaps in Chen and Kaltsoyannis, J. Phys. Chem. C 126, 11426, 2022; Lukens et al., Chemical Science, 2023; and Itoh et al., Journal of Luminescence, 2009).", "With spin–orbit coupling a gap in r²SCAN+U is usually too narrow, so it needn't be nearer the real one than the gap without.", "r²SCAN+U can choose the wrong magnetic order, or give one to a crystal that really has none."], "caution": "Some of these results are doubtful; see the notes after them.", "values": {"curie_temperature_K": null}, "structure": {"cell": {"a": 8.198, "c": 21.389}, "sites": [["Rb", "3a", 0, 0, 0], ["K", "3a", 0, 0, 0.2036], ["K", "3a", 0, 0, 0.7158], ["U", "3a", 0, 0, 0.5115], ["Br", "9b", 0.0475, 0.3444, 0.1065], ["Br", "9b", 0.059, 0.6723, 0.2651]], "relaxed_in": "r²SCAN+U (U = 1 eV on uranium)", "starting_structure": "a calculated one from the Alexandria database"}, "ground_state": {"method": "r²SCAN+U", "program": "dft", "energy_above_hull_meV_per_atom": 35, "magnetic_order": "ferromagnetic", "kind_of_order_is_decided_in_this_method": false}, "notes_on_the_results": {"notes": ["Because of the f moments of U, none of the figures below is given as a value.", "They are fitted to E = −Σ J e·e over pairs of unit vectors, so a positive J favours parallel spins. There are 2 couplings, out to 8.6 Å, which take in those of longer bonds. The fit misses the energies by 0.00 meV per spin, where those energies span 0.02 meV per spin. The spins are U 3.0 μB, by the orders' net moments. Spin–orbit coupling is left out, and the functional describes the f moments of U badly, so what follows may be far from the truth.", "No coupling reaches 0.01 meV, so its spins are as good as free, and there are no values.", "The remaining notes are on the crystal's structure and ground state.", "The magnetic order is undecided, since the lowest states are too close to rank with confidence. The spins lie 8.2 Å or more apart and hardly couple, so they would be paramagnetic at all but the lowest temperatures."]}, "run_times": {"this_property": ["r²SCAN+U single point, 8 runs (spin-polarised): from 23 s (20 atoms, 18 k-points) to 3.3 min (40 atoms, 8 k-points) on 16 vCPUs, summing to 11 min.", "r²SCAN+U single point, 2 runs (20 atoms, 16 k-points, spin-polarised): 77 s to 1.8 min each on 4 vCPUs (Intel Xeon).", "Together these used 3.1 vCPU-hours."]}}